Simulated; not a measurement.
{"formula": "Pd3Ge", "space_group": "I4/mcm", "property": "optical response and colour of a metal", "method": {"name": "r²SCAN", "program": "dft", "known_error": "In our tests on 21 metals, its reflectance near 633 nm missed the measured one by 4 percentage points in the median, but by 19 to 28 in copper, TiN and AuAl₂, and in an earlier test by 38 in VN."}, "notes": ["The spectrum is that of independent particles, without local fields or spin–orbit coupling. The free electrons' damping isn't calculated, but taken as 0.1 eV. The transitions between bands are smeared by 0.1 eV, and their lifetimes, which would smooth peaks and dips, are left out.", "A reflectance is a flat surface's at normal incidence, and the colour is that of its mirror reflection in daylight. They and ε are means over polarisations. The film is free-standing and has that mean ε, and the sunlight is AM1.5G. The sphere is far smaller than the wavelength, and a value for a range is a mean over photon energy.", "The lowest plasmon is taken as the first energy at which ε₁ rises through zero with an ε₂ under 2, or under 5 if that zero is sharp."], "caution": "The crystal's structure or ground state is in some doubt; see the notes after the results.", "values": {"unscreened_plasma_energy_of_free_electrons_eV": 2.32, "least_unscreened_plasma_energy_over_polarisations_eV": 2.12, "polarisation_of_plasmon_and_onset": "across c", "lowest_plasmon_eV": null, "interband_onset_eV": null, "reflectance_percent": {"450 nm": 56, "550 nm": 63, "633 nm": 62, "650 nm": 62}, "permittivity_at_633_nm": {"ε1": -3.3, "ε2": 29}, "interband_ε2": {"0.5 eV": 66, "0.75 eV": 56, "1 eV": 51, "1.25 eV": 42, "1.5 eV": 38, "2 eV": 29, "3 eV": 14, "5 eV": 6.4}, "plasmonic_quality_−ε1/ε2_at_633_nm": 0.11, "colour_CIELAB": {"L*": 83, "a*": -2, "b*": 5, "C*": 5}, "sunlight_absorbed_by_an_opaque_piece_percent": 38, "daylight_through_a_10_nm_film_percent": 17, "width_of_hyperbolic_range_eV": 0.0, "absorption_of_a_small_sphere_in_water_um2_per_um3": {"400 to 700 nm": 14, "700 to 1350 nm": 3.5}, "mean_interband_ε2_from_800_to_2500_nm": 49}, "structure": {"cell": {"a": 5.444, "c": 8.036}, "sites": [["Pd", "4a", 0, 0, 0.25], ["Pd", "8h", 0.1896, 0.6896, 0], ["Ge", "4b", 0, 0.5, 0.25]], "relaxed_in": "r²SCAN", "starting_structure": "a calculated one, made by putting other elements into a structure from the Materials Project or the Crystallography Open Database and relaxing it with the learned potential PET-OMat"}, "ground_state": {"method": "r²SCAN", "program": "dft", "energy_above_hull_meV_per_atom": 21, "magnetic_order": "none"}, "notes_on_the_results": {"notes": ["The free electrons' plasma energy is 2.32 eV (2.4 across c and 2.1 along c). The plasmon is given for light polarised across c, where the crystal conducts best. That polarisation's ε₁ first rises through zero at 0.22 eV, but with an ε₂ of 130 that is too damped to count as a plasmon. That polarisation has no plasmon up to 24 eV.", "For light polarised across c, the ε₂ of the transitions between bands is already over 1 at 0.3 eV, the lowest energy that is looked at, so no onset is given.", "The absorption of a small sphere of it in water has no strong, clear peak between 0.5 and 5 eV, but rises to 77 μm² per μm³ by 5 eV. The sphere's plasmon needs ε₁ near −3.5 and a small ε₂.", "From 1.16 eV to 1.46 eV, ε₁ is negative for one polarisation and positive for another. But to count as hyperbolic it has to be larger in size than ε₂ in both, and no such range is 0.05 eV wide. Within that stretch it comes nearest at 1.32 eV, where ε is −0.84 + 37i across c and 18 + 50i along c.", "The remaining notes are on the crystal's structure and ground state.", "The crystal lies 21 meV per atom above another structure of this formula, one built by analogy with a form of Pd₃Si, in space group Pnma."]}, "run_times": {"this_property": ["r²SCAN single point with independent-particle optics (8 atoms, 8×8×8 k-mesh, 67 empty bands): 17 min on 4 vCPUs (AMD EPYC)."]}}